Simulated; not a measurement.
{"formula": "NiCl3", "space_group": "P312", "property": "effective masses", "method": {"name": "r²SCAN+U+rVV10 without spin–orbit coupling or phonons, as the bare bands' conductivity masses, averaged over each edge's carriers at 300 K", "program": "The DFT code and BoltzTraP2 26.3.1"}, "notes": ["A carrier's mass is the harmonic mean over directions.", "The distance to the next band is the least at one k-point, among the states within 0.1 eV of the edge.", "A density-of-states mass is that of one band with both spins which would hold as many carriers.", "The moments are held in their order, which a real crystal may have lost at 300 K. Another order, even of nearly the same energy, can halve or double a heavy mass.", "Values are capped at 50 mₑ. A heavier mass is only rough, and the interpolation's noise can make it far too light.", "These masses can depend strongly on the U, and with the same U two codes differed by a quarter in one of our tests. Real carriers in such a crystal may hop as small polarons, which are left out.", "Coordinates of k are in the reciprocal axes of the conventional cell.", "The remaining notes are on the crystal's structure and ground state.", "In our tests on five chlorides and bromides, the gap in r²SCAN with a U was up to 1.5 eV too narrow.", "r²SCAN+U+rVV10 can choose the wrong magnetic order, or give one to a crystal that really has none."], "caution": "Some of these results are doubtful; see the notes after them.", "values": {"electron_mass_mₑ": 9.3, "electron_masses_by_direction_mₑ": {"in the ab plane": 9.3, "along c": 9.4}, "electron_density_of_states_mass_mₑ": 11, "effective_density_of_conduction_states_at_300_K_per_cm3": 9.6e+20, "conduction_bottom_at": "near k = (0.42, −0.18, 0.09)", "distance_to_the_next_conduction_band_of_its_spin_eV": 0.0, "distance_to_the_conduction_bottom_of_the_other_spin_eV": 0.03, "hole_mass_mₑ": 6.9, "hole_masses_by_direction_mₑ": {"in the ab plane": 4.8, "along c": "over 50"}, "hole_density_of_states_mass_mₑ": 7.6, "effective_density_of_valence_states_at_300_K_per_cm3": 5.3e+20, "valence_top_at": "near k = (0.67, −0.33, 0.33)", "distance_to_the_next_valence_band_of_its_spin_eV": 0.0, "distance_to_the_valence_top_of_the_other_spin_eV": 0.06}, "structure": {"cell": {"a": 5.877, "c": 16.87}, "sites": [["Ni", "1a", 0, 0, 0], ["Ni", "1c", "1/3", "2/3", 0], ["Ni", "2g", 0, 0, 0.3288], ["Ni", "2i", "2/3", "1/3", 0.3288], ["Cl", "6l", 0.0307, 0.3532, 0.0769], ["Cl", "6l", 0.3531, 0.0287, 0.4053], ["Cl", "6l", 0.3533, 0.0318, 0.7483]], "relaxed_in": "r²SCAN+U+rVV10 (U = 2.4 eV on Ni)", "starting_structure": "a guess, made by putting other elements into another crystal's structure, and relaxing or resizing it with learned potentials"}, "ground_state": {"method": "r²SCAN+U+rVV10", "program": "dft", "energy_above_hull_meV_per_atom": 140, "magnetic_order": "ferrimagnetic", "kind_of_order_is_decided_in_this_method": false}, "notes_on_the_results": {"notes": ["Holes, whose edge lies at a point near k = (0.67, −0.33, 0.33): 4.75 mₑ in the ab plane and 92 along c, with a harmonic mean of 6.95. Their density-of-states mass, that of one band with both spins which would hold as many carriers as all their valleys do, is 7.62 mₑ. At the edge's own wavevector, the next band of its spin lies 0.02 eV lower. Among the states within 0.1 eV of the edge, that vertical distance falls to zero. The other spin's edge lies about 0.06 eV lower.", "The gap of these bands, 0.82 eV, is well under HSE06's, 1.77, but HSE06 can overstate the gaps of such compounds, so either may be the nearer.", "The remaining notes are on the crystal's structure and ground state.", "The magnetic order is undecided, since the lowest states are too close to rank with confidence.", "The gap depends on the order: in r²SCAN+U+rVV10 and on the same k-points, another state, with opposed spins and no net moment, has a gap that is 0.06 eV wider."], "on_the_method": {"known_error": "We have no test on magnets or on bands as narrow as its electrons' and holes', whose masses depend strongly on the functional and the U, and whose real carriers often hop as small polarons."}}, "run_times": {"this_property": ["r²SCAN+U+rVV10 single point with band energies, 8 runs (24 atoms, 96 k-points, spin-polarised): from 37 s (bands at 2 k-points) to 5.7 min (bands at 160 k-points) on 16 vCPUs (Intel Xeon), summing to 25 min.", "BoltzTraP2, band interpolation and Boltzmann transport (24 atoms, 32 bands, 292 irreducible k-points): 10 s on 4 vCPUs (AMD EPYC).", "Together these used 6.7 vCPU-hours."]}}